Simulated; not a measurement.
{"guest": "C", "face": "TiN(100)", "about": "C in place of N, from the face inwards. That bears on whether it gathers at the face of a growing film of TiN, or is buried in it.", "method": "Plane-wave PAW DFT in VASP 6.6.1, with its usual datasets at 450 eV. rev-vdW-DF2 made the structures, from the proposals of the learned potential PET-MAD. RPBE, BEEF-vdW and r²SCAN+rVV10 are single points on those, with all lengths scaled to each one's own lattice. The face is an ideal one, in a small cell with no other defect, and energies are electronic unless they say otherwise. The slab is Ti48N48, 10.6 Å thick with its lowest 32 atoms held, in a cell of 0.72 nm² by 24.1 Å. Its k-mesh is 3×3 for structures and 4×4 shifted for energies, which are extrapolated from a Gaussian smearing of 0.2 eV, and have a dipole correction. The slab's runs have no spin, and each state was tested for a magnet from one start in rev-vdW-DF2. Against rev-vdW-DF2's, lengths are +1.1% in RPBE, +0.6% in BEEF-vdW, +0.0% in r²SCAN+rVV10. The guest is counted from CH4 less 2 H2, in the gas, and the atom that it replaces from NH3 less 3/2 H2, in the gas, which needn't be in equilibrium with this compound.", "search": "One N atom was replaced in each of 3 of its planes. At each site, PET-MAD relaxed 32 starts up to 1.5 Å off the site, and DFT the lowest one or two that stayed within 2.4 Å of it and left the other atoms on theirs. Any structure in which whole planes of the film had slid was set aside, even if lower, since these values are for the unfaulted film. The guest may be lower between the atoms, on top of the face, or where a neighbour has filled the site, none of which is sought here, and nor is any barrier.", "known_errors": ["Our check against measurements, mostly quoted ones, had only lone atoms in pure metals, with no halogen and only two on a lattice site. It added the interstitials' zero-point energies. For the deepest H's energy against the enthalpy of solution in the bulk, in 14 cases (H), rev-vdW-DF2 was off by a mean 0.11 eV (24% of their mean size), and by 21% in the changes between them, which met our mark. The first figure is 42% in RPBE, 52% in BEEF-vdW and 23% in r²SCAN+rVV10. For the face's state against the deepest, beside the enthalpy of segregation, in 15 cases (C, S, Si and H), rev-vdW-DF2 was off by a mean 0.29 eV (23% of their mean size), and by 56% in the changes between them, which missed our mark. The first figure is 25% in RPBE, 25% in BEEF-vdW and 30% in r²SCAN+rVV10. Those on a lattice site were off by 0.70 eV (50%) and 0.75 eV (79%), against measurements that we had marked beforehand as weak.", "In random samples, the differences between a case's states and tops moved by a mean 0.01 eV (1% of their mean size) and at most 0.10 eV, in 174 cases, with two more k-points each way in rev-vdW-DF2. Lone atoms' formation energies then moved by a mean 0.01 eV (1% of their mean size) and at most 0.14 eV, in 171 cases. The Bader charges' grid wasn't tested.", "Our DFT code, a second code with its own datasets, differed on the energies between states and tops by a mean 0.02 eV (1% of their mean size) and at most 0.14 eV, in 122 cases, and in r²SCAN+rVV10 by a mean 0.02 eV (1% of their mean size) and at most 0.15 eV, in 122 cases. It didn't repeat the formation energies.", "On lattice sites, a larger slab moved those differences in rev-vdW-DF2 by a mean 0.11 eV (13% of their mean size) and at most 0.53 eV, in 18 cases, and the formation energies by a mean 0.09 eV (5% of their mean size) and at most 0.59 eV, in 20 cases.", "Between the atoms, a larger slab moved those differences in rev-vdW-DF2 by a mean 0.08 eV (4% of their mean size) and at most 0.37 eV, in 9 cases, and the formation energies by a mean 0.05 eV (4% of their mean size) and at most 0.20 eV, in 9 cases.", "With three times the starts, on the same potential, 1 of 119 states and 1 of 15 tops were new or over 0.05 eV lower."], "sites": [{"site_under_the_outermost_atoms_Å": 0.0, "the_guest_lies": "in the site", "formation_energy_eV": {"rev-vdW-DF2": 2.11, "RPBE": 1.93, "BEEF-vdW": 2.0, "r²SCAN+rVV10": 2.1, "range": "0.18 eV, 9% of their mean size", "signs": "agree"}, "energy_over_that_at_4.3_Å_eV": {"signs": "agree"}, "in_rev-vdW-DF2": {"move_off_the_site_Å": 0.05, "height_over_the_clean_face's_outermost_atoms_Å": 0.05, "nearest_neighbours_Å": {"Ti": [2.12, 2.12, 2.12, 2.12, 2.24]}, "bader_charge_e": -1.71, "largest_move_of_a_film_atom_Å": 0.02, "it_and_its_neighbours_Å": "C 0.00 0.00 0.05; Ti 2.10 0.00 -0.16; Ti -2.10 0.00 -0.16; Ti 0.00 -2.10 -0.16; Ti 0.00 2.11 -0.16; Ti 0.00 0.00 -2.19"}}, {"site_under_the_outermost_atoms_Å": 2.1, "the_guest_lies": "in the site", "formation_energy_eV": {"rev-vdW-DF2": 1.78, "RPBE": 1.57, "BEEF-vdW": 1.63, "r²SCAN+rVV10": 1.8, "range": "0.23 eV, 14% of their mean size", "signs": "agree"}, "energy_over_that_at_4.3_Å_eV": {"signs": "agree"}, "in_rev-vdW-DF2": {"move_off_the_site_Å": 0.01, "height_over_the_clean_face's_outermost_atoms_Å": -2.13, "nearest_neighbours_Å": {"Ti": [2.01, 2.1, 2.1, 2.1, 2.1, 2.12]}, "bader_charge_e": -1.8, "largest_move_of_a_film_atom_Å": 0.05, "it_and_its_neighbours_Å": "C 0.00 0.00 -2.13; Ti 0.00 0.00 -0.13; Ti 2.10 0.00 -2.20; Ti 0.00 -2.10 -2.20; Ti 0.00 2.10 -2.20; Ti -2.10 0.00 -2.20; Ti 0.00 0.00 -4.25"}}, {"site_under_the_outermost_atoms_Å": 4.3, "the_guest_lies": "in the site", "formation_energy_eV": {"rev-vdW-DF2": 1.9, "RPBE": 1.68, "BEEF-vdW": 1.75, "r²SCAN+rVV10": 1.93, "range": "0.25 eV, 14% of their mean size", "signs": "agree"}, "in_rev-vdW-DF2": {"move_off_the_site_Å": 0.02, "height_over_the_clean_face's_outermost_atoms_Å": -4.28, "nearest_neighbours_Å": {"Ti": [2.08, 2.1, 2.1, 2.1, 2.1, 2.1]}, "bader_charge_e": -1.78, "largest_move_of_a_film_atom_Å": 0.02, "it_and_its_neighbours_Å": "C 0.00 0.00 -4.28; Ti 0.00 0.00 -6.37; Ti 0.00 0.00 -2.18; Ti -2.10 0.00 -4.24; Ti 0.00 2.10 -4.24; Ti 2.10 0.00 -4.24; Ti 0.00 -2.10 -4.24"}}], "doubts": ["Some of these results are doubtful; see the notes after them."], "notes_on_the_results": {"doubts": ["The state at 0.0 Å may be a magnet, as its test with spin gave no usable energy."]}, "run_times": ["rev-vdW-DF2 single points on a crystal at several volumes in VASP (2 atoms): 486 s on 16 vCPUs (AMD EPYC).", "RPBE single points on a crystal at several volumes in VASP (2 atoms): 38 s on 16 vCPUs (AMD EPYC).", "BEEF-vdW single points on a crystal at several volumes in VASP (2 atoms): 399 s on 16 vCPUs (AMD EPYC).", "r²SCAN+rVV10 single points on a crystal at several volumes in VASP (2 atoms): 128 s on 16 vCPUs (AMD EPYC).", "a search with the learned potential PET-MAD, 4 runs (96 atoms): 46 to 68 s each on 16 vCPUs (AMD EPYC, Intel Xeon).", "rev-vdW-DF2 relaxation of a slab in VASP, with the learned potential PET-MAD choosing the steps, 5 runs (96 atoms): 1,246 to 4,215 s each on 16 vCPUs (AMD EPYC).", "rev-vdW-DF2 single point on a slab in VASP, with Bader's charges by critic2, 4 runs (96 atoms): 1,190 to 1,860 s each on 16 vCPUs (AMD EPYC, Intel Xeon).", "RPBE, BEEF-vdW and r²SCAN+rVV10 single points on a slab in VASP, 4 runs (96 atoms): 5,491 to 9,588 s each on 16 vCPUs (AMD EPYC).", "rev-vdW-DF2 test for spin in VASP, 4 runs (96 atoms): 12,751 to 28,217 s each on 16 vCPUs (AMD EPYC, Intel Xeon).", "rev-vdW-DF2 relaxation of a molecule, and its single points in four functionals, in VASP, 3 runs (2 to 5 atoms): 132 to 197 s each on 16 vCPUs (AMD EPYC, Intel Xeon)."]}